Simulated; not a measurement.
{"formula": "BaCoRuO5", "space_group": "P-1", "property": "band gap and magnetic moments under pressure", "method": {"name": "r²SCAN+U (U = 2.3 eV on Co), from cells of slightly less and more volume with the shape and atoms relaxed, at 0 K", "program": "dft", "known_error": "In our tests of r²SCAN on nine mostly stiff crystals without moments, the gap's dE/d ln V was on average 1.0 eV from the measured one and its dE/dP 7 meV per GPa, though a soft crystal's error per GPa can be many times that, and those tests say nothing of a magnet's slopes."}, "notes": ["The remaining notes are on the crystal's structure and ground state.", "r²SCAN+U can choose the wrong magnetic order, or give one to a crystal that really has none."], "caution": "Some of these results are doubtful; see the notes after them.", "values": {"gap_slope_with_pressure_meV_per_GPa": -1.8, "gap_slope_with_log_volume_eV": 0.14, "least_direct_gap_slope_with_log_volume_eV": -0.62, "log_moment_slope_with_log_volume": 0.28, "hydrostatic_bulk_modulus_GPa": 76.5}, "structure": {"cell": {"a": 5.579, "b": 5.865, "c": 7.328, "alpha": 108.47, "beta": 97.26, "gamma": 109.05}, "sites": [["Ba", "2i", 0.3595, 0.693, 0.1911], ["Co", "2i", 0.3062, 0.6635, 0.6937], ["Ru", "1a", 0, 0, 0], ["Ru", "1b", 0, 0, 0.5], ["O", "2i", 0.0324, 0.1399, 0.7898], ["O", "2i", 0.0797, 0.7078, 0.8556], ["O", "2i", 0.2606, 0.8589, 0.5465], ["O", "2i", 0.2667, 0.3303, 0.5436], ["O", "2i", 0.3778, 0.2085, 0.115]], "relaxed_in": "r²SCAN+U (U = 2.3 eV on Co)", "starting_structure": "a calculated one from the Alexandria database"}, "ground_state": {"method": "r²SCAN+U", "program": "dft", "energy_above_hull_meV_per_atom": 61, "band_gap_eV": 0.43, "magnetic_order": "ferrimagnetic"}, "notes_on_the_results": {"notes": ["With 2% less and more volume (steps of 0.02 in ln V), and the shape and atoms relaxed, in the same magnetic order, the pressure changes by +1.63 and −1.43 GPa, which is a bulk modulus of 76.5 GPa. Each 1% of volume changes a by 0.48%, b by 0.13% and c by 0.27%, and the angles too.", "The r²SCAN+U gap changes by −2 meV when squeezed and by +3 meV when stretched, so dE/d ln V is 0.14 eV and dE/dP is −1.8 meV per GPa.", "The least direct gap changes by +11 meV when squeezed and by −13 meV when stretched, so its dE/d ln V is −0.62 eV and its dE/dP is 8.1 meV per GPa.", "The integral of the spin density's size, which is 0.69 μB per atom, changes by −0.54% when squeezed and by +0.57% when stretched, so d ln m/d ln V is 0.28. The net moment doesn't change.", "A slope of under 1 eV in the volume is within the method's error, so even its sign is unsure.", "The remaining notes are on the crystal's structure and ground state.", "The crystal's relaxation began in space group C2/c with 16 atoms in the primitive cell, and didn't keep that symmetry.", "The crystal has moments on Ru, which has no U, and in our tests on such compounds the gap in r²SCAN+U was typically a third of HSE06's.", "The ground state leaves out spin–orbit coupling, which is strong on Ru, and can change or remove the moments, and with them the order and any gap."]}, "run_times": {"this_property": ["r²SCAN+U relaxation in a fixed cell, 9 runs (32 atoms, 112 k-points, spin-polarised): from 2.5 min (1 step) to 8.7 min (6 steps) on 16 vCPUs (AMD EPYC), summing to 56 min.", "r²SCAN+U single point, 2 runs (16 atoms, 210 k-points, spin-polarised): 46 to 49 s each on 16 vCPUs (AMD EPYC).", "r²SCAN+U single point with band energies, 3 runs (16 atoms, 210 k-points, spin-polarised): from 34 s (bands at 76 k-points) to 63 s (bands at 93 k-points) on 16 vCPUs (AMD EPYC), summing to 2.2 min.", "Together these used 16 vCPU-hours."]}}